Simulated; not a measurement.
{"formula": "ZrBe5", "space_group": "P6/mmm", "property": "orbital make-up of the electronic states", "method": {"name": "r²SCAN, with Löwdin's projections of the states", "program": "our DFT code", "known_error": "In our tests on 61 crystals, our DFT code and VASP agreed within 0.05 eV on a centre and 1 point on a share nine times in ten, but another choice of orbitals often changes a share by 10 to 60% of itself, and typically moves a centre by 0.1 eV, or by 0.3 for an early metal's d and 0.7 for a metal's p."}, "notes": ["Our DFT code projects the states on free atoms' orbitals, made orthogonal by Löwdin's method, and our own script averages over energy, so counts and shares are approximate.", "A shell's centre is the mean energy of the middle 80% of its filled states, over all its element's atoms, and its marks are the means around their 10% and 90% points. Its count includes its share of the bonds, so a formally empty shell has one too.", "Energies are from the Fermi level, and states are counted down to −17 eV. A shell may have gaps between its marks, so its centre is a mean and needn't be a level. Weight in a distant band can pull a mark far out, and the centre too.", "Densities of states are of both spins, and are converged to about 5%, except beside narrow peaks and in dips. Those at the Fermi level are averaged over about 0.1 eV, so beside a steep edge they take in its tail."], "caution": "Some of these results are doubtful; see the notes after them.", "values": {"filled_shells": {"Zr 4d": {"electrons_per_atom": 2.9, "centre_eV": -1.98, "lower_mark_eV": -5.3, "upper_mark_eV": -0.3}}, "states_at_the_fermi_level_per_eV_per_atom": 0.27, "mean_states_per_eV_per_atom_in_ranges_from_the_fermi_level": {"−1.5 to 0 eV": 0.38, "−0.3 to 0 eV": 0.31, "0 to 0.3 eV": 0.16, "0 to 1.5 eV": 0.21}, "shares_at_the_fermi_level_percent": {"Zr 4d": 59, "the rest": 41}, "states_at_the_fermi_level_per_eV_per_atom_of_its_element": {"Zr 4d": 0.94}}, "structure": {"cell": {"a": 4.566, "c": 3.456}, "sites": [["Zr", "1a", 0, 0, 0], ["Be", "2c", "1/3", "2/3", 0], ["Be", "3g", 0.5, 0, 0.5]], "relaxed_in": "r²SCAN", "starting_structure": "a calculated one from the Materials Project"}, "ground_state": {"method": "r²SCAN", "program": "our DFT code", "energy_above_hull_meV_per_atom": 0, "magnetic_order": "none"}, "notes_on_the_results": {"notes": ["Within 1.5 eV of the Fermi level the density of states, per eV and atom and averaged over about 0.1 eV, is highest (0.51) at the lower end of that range. Within 1.5 eV of the Fermi level it is lowest (0.14) at +0.20 eV.", "The rest of the states lies in shells that aren't named, such as most elements' outer s, or in no orbital, as between the atoms. At the Fermi level it is so large that the named shells are a poor description. Most metals' empty p shells aren't projected on, so their neighbours' counts and shares take in part of that weight."]}, "run_times": {"this_property": ["Our DFT code, r²SCAN single point with density of states (6 atoms, 810 k-points, 5,491-point k-mesh for the density of states): 10 s on 4 vCPUs (AMD EPYC)."]}}